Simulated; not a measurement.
{"formula": "LaScGa2", "space_group": "Fm-3m", "property": "plasma frequency and Fermi velocity", "method": {"name": "r²SCAN", "program": "The DFT code and BoltzTraP2 26.3.1", "known_error": "In our tests on 28 metals, its plasma frequencies missed the measured ones by 13% in the median and were mostly too high, most of all in the magnets Fe and FeSn, at 1.7 and 2.6 times the measured."}, "notes": ["BoltzTraP2 interpolated the bands from 195 irreducible k-points. The sums over the Fermi surface are at 300 K, without spin–orbit coupling. The plasma frequency is Drude's, unscreened. All electrons are taken to have one mean free path λ, which isn't calculated. Correlations that make electrons heavier are left out."], "values": {"plasma_frequency_eV": 4.2, "rms_fermi_velocity_1e5_m_per_s": 5.82, "resistivity_times_mean_free_path_1e-16_ohm_m2": 18.0}, "structure": {"cell": {"a": 7.151}, "sites": [["La", "4a", 0, 0, 0], ["Sc", "4b", 0.5, 0.5, 0.5], ["Ga", "8c", 0.25, 0.25, 0.25]], "relaxed_in": "r²SCAN", "starting_structure": "a calculated one from the Alexandria database"}, "ground_state": {"method": "r²SCAN", "program": "dft", "energy_above_hull_meV_per_atom": 126, "magnetic_order": "none"}, "notes_on_the_results": {"notes": ["On their own k-mesh, these sums have 0.45 states per eV and atom at the Fermi level."]}, "run_times": {"this_property": ["r²SCAN single point with band energies, 5 runs (4 atoms, 8×8×8 k-mesh): from 9 s (bands at 35 k-points) to 13 s (bands at 320 k-points) on 4 vCPUs (Intel Xeon), summing to 54 s.", "BoltzTraP2, band interpolation and Boltzmann transport, 3 runs (4 atoms): from 6 s (2 bands, 35 irreducible k-points) to 10 s (3 bands, 195 irreducible k-points) on 4 vCPUs (Intel Xeon), summing to 23 s.", "Together these used 5.1 vCPU-minutes."]}}